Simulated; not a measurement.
{"material": "amorphous In₄₇Zn₂₇W₁₆Ga₁₀ oxide", "nominal_atomic_percent": {"Ga": 3.84, "In": 18.04, "O": 61.61, "W": 6.14, "Zn": 10.36}, "how_its_cells_were_made": "The learned potential PET-MAD-S 1.6 cooled 6 melts of about 100 atoms (starting temperature 3000 to 3400 K) at 66 to 76 K/ps, with its pressure corrected to DFT's, to 45% of their starting temperature, and then to 300 K in a few ps. VASP, in r²SCAN+rVV10 without spin, then relaxed each glass's atoms and volume at 0 K. Springs kept the hot anions from pairing. So fast a quench leaves more disorder than a real glass has, and the composition may really crystallise or unmix.", "cell": "Number 3 of 6. One cell's values scatter about the glass's.", "atoms_in_the_cell": {"Ga": 4, "In": 18, "O": 61, "W": 6, "Zn": 10}, "structure": {"method": "A learned potential's quench, last relaxed in r²SCAN+rVV10 by our DFT code.", "cubic_cell_side_angstrom": 11.062, "positions_angstrom": {"Ga": [[0.24, 8.83, 8.95], [2.66, 8.19, 3.44], [1.98, 0.45, 9.61], [5.14, 7.23, 2.04]], "In": [[2.61, 2.36, 4.24], [10.42, 7.41, 3.0], [4.74, 10.39, 5.04], [9.23, 5.49, 5.42], [6.65, 4.83, 7.66], [6.58, 2.31, 9.59], [2.66, 4.91, 1.99], [8.55, 7.82, 8.23], [0.86, 1.57, 1.04], [10.06, 0.59, 9.3], [3.12, 7.5, 10.44], [7.75, 0.65, 3.8], [8.7, 9.86, 0.48], [8.71, 2.01, 1.04], [0.65, 10.73, 4.06], [3.32, 5.32, 7.25], [3.89, 2.24, 7.25], [10.8, 4.28, 2.16]], "O": [[7.58, 8.33, 6.4], [6.72, 6.6, 1.35], [10.48, 0.01, 0.41], [6.44, 4.6, 9.78], [10.55, 7.77, 7.63], [3.68, 2.98, 2.48], [0.69, 10.56, 8.7], [6.84, 9.17, 10.93], [5.73, 0.31, 9.64], [4.65, 9.14, 6.65], [0.63, 9.41, 5.62], [8.51, 3.32, 8.59], [2.86, 3.63, 5.98], [2.44, 7.56, 5.15], [1.93, 8.39, 7.78], [5.9, 1.66, 3.34], [7.47, 6.35, 4.63], [8.74, 8.6, 3.7], [0.99, 8.92, 2.8], [0.53, 6.15, 1.65], [1.41, 4.16, 3.59], [1.38, 5.9, 6.79], [9.54, 3.93, 11.04], [9.81, 1.26, 7.3], [10.34, 2.29, 2.25], [0.77, 1.56, 5.27], [9.17, 6.38, 9.97], [9.38, 5.43, 3.2], [1.4, 3.62, 0.77], [9.92, 8.34, 1.17], [1.82, 0.9, 2.84], [3.94, 9.37, 9.65], [8.29, 1.22, 10.23], [3.53, 5.62, 0.27], [4.97, 11.04, 1.15], [5.53, 4.69, 2.82], [5.23, 5.8, 6.57], [0.78, 1.85, 9.9], [7.48, 3.38, 1.98], [5.84, 2.82, 7.71], [3.24, 3.75, 8.8], [4.41, 8.43, 0.81], [3.42, 9.83, 3.56], [10.75, 6.91, 5.07], [7.99, 0.21, 1.84], [3.46, 6.74, 2.72], [9.43, 9.41, 9.44], [5.73, 8.06, 3.65], [2.13, 10.93, 0.32], [0.11, 4.51, 8.89], [3.96, 6.56, 8.82], [5.45, 2.69, 0.38], [3.84, 1.12, 5.45], [8.63, 5.61, 7.45], [6.76, 10.17, 4.72], [6.7, 7.22, 8.83], [10.41, 3.76, 5.73], [9.78, 0.35, 4.48], [8.35, 2.26, 5.05], [3.2, 0.62, 8.31], [1.05, 8.09, 10.48]], "W": [[9.49, 4.59, 9.36], [5.28, 10.06, 10.76], [5.56, 3.0, 2.18], [10.03, 1.9, 5.67], [7.28, 8.21, 4.63], [1.02, 7.77, 6.29]], "Zn": [[5.26, 7.58, 7.57], [10.65, 6.88, 0.1], [1.64, 3.64, 9.88], [3.28, 10.92, 1.97], [0.64, 9.51, 0.85], [7.48, 5.33, 2.64], [1.14, 4.57, 5.45], [3.35, 9.83, 7.8], [4.51, 4.75, 9.98], [6.86, 6.47, 10.56]]}}, "density": {"method": "The volume that VASP's r²SCAN+rVV10 gave after the learned potential's quench.", "known_error": "It was 4% from the measured density (root mean square) in 45 oxide glasses and dense films.", "g_per_cm3": 6.23}, "thermal_conductivity": {"method": "Calculated by the harmonic theory of Allen and Feldman, in r²SCAN+rVV10 without spin, by our plane-wave PAW DFT code. That relaxed the cell's atoms again at its volume, to 0.003 eV/Å, and found its force constants by perturbation theory, at 500 eV and Γ. They were interpolated to 4×4×4 wavevectors, with the long-ranged forces of the Born charges. A mode's diffusivity sums its couplings to the others by the heat flux, and we gave that sum's delta function a Gaussian's standard deviation of 0.99 meV, which is four spacings of the lower half of the modes. The modes have Bose–Einstein statistics, and the structure is frozen at every temperature. Anharmonicity, the long free paths of sound waves, any electrons' heat and a film's interfaces are left out.", "known_error": "It usually reads low, and it failed its check on films. For about 55 bulk oxide glasses at room temperature, it gave a median 0.8 of the measured value, and 0.65 to 1.1 for eight in ten. About a quarter of those were measured as diffusivities, which we multiplied by our own heat capacities. For 19 oxide and nitride films the median was 0.8 too, but that range was 0.5 to 1.6, and it predicted the changes between one laboratory's films no better than assuming none. In–Zn and In–Ga–Zn oxides read 0.45 to 0.75, and no oxide of Hf or Zr could be checked. Other temperatures are nearly unchecked, and the cold values can be much lower still, as Si₃N₄'s was at 100 K.", "at_300_k_w_per_m_k": 0.647, "along_x_y_and_z_at_300_k_w_per_m_k": [0.624, 0.673, 0.644], "by_temperature_w_per_m_k": {"100 K": 0.39, "150 K": 0.495, "200 K": 0.565, "250 K": 0.613, "300 K": 0.647, "400 K": 0.689, "500 K": 0.712, "600 K": 0.726}}, "dielectric_response": {"method": "Perturbation theory in r²SCAN+rVV10 by our DFT code, on a shifted 2×2×2 mesh, with the ions' part from the harmonic modes at Γ. One soft mode can dominate that part in a cell.", "known_error": "These weren't themselves checked against measurements. In 356 oxide cells both constants were a median 2% above those of a method in VASP, whose static constant erred by about 25% against measured oxides. That one was 1.6 to 1.8 times too high for five of nine films with much La or Zr, and only 0.4 to 0.6 of the four highest measured constants, those of Nb₂O₅, SrTa₂O₆, LaLuO₃ and a bismuth borate.", "electronic_dielectric_constant": 4.02, "static_dielectric_constant": 14.9, "mean_born_charges_e": {"Ga": 2.95, "In": 3.32, "O": -2.06, "W": 5.52, "Zn": 2.12}}, "run_times": ["r²SCAN+rVV10 relaxation, perturbation theory with a field and Allen–Feldman sums in our DFT code (99 atoms): 675 s on 16 vCPUs (AMD EPYC)."]}